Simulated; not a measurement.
{"material": "amorphous Nb₁O₁.₅₂N₀.₆₅ on 4H-SiC", "family": "amorphous insulators on GaN and silicon carbide", "design": {"channel": "4H-SiC", "host": "Nb", "guest": null, "share": 0.1, "nitrogen": 0.3}, "what": "one periodic stack of amorphous Nb₁O₁.₅₂N₀.₆₅ and 4H-SiC(0001), with two interfaces", "formula": "Nb31C120H24N23O55Si120", "method": "Quenched from the melt with the learned potential PET-MAD, and partly relaxed in r²SCAN with the channel's inner planes held. The barriers use this stack's line-up, HSE06 edges for the channel, and dielectric-dependent PBE0 edges for the vibrating glass. The channel is two mirrored halves, whose backs are capped with hydrogen and face each other across a gap.", "check_against_measurements": {"summary": "Barriers for holes were compared with 18 photoemission values from three groups, mostly of simple oxides on GaN. A change of insulator within one group's values was 0.63 eV off, against 1.03 eV for predicting no change, but among the metal oxides alone it was hardly better than predicting no change. Barriers for electrons failed the same check (1.6 eV off, no better than no change), and oxynitrides, the interface's own dipole and the other properties are unchecked.", "properties": {"barrier for holes": {"bar": "missed, with an error in a change of 0.63 eV, where 0.5 was allowed and predicting no change gives 1.03", "least_change_taken_as_resolved": "0.65 eV"}}, "failed": {"barrier for electrons": "an error in a change of 1.63 eV, against a bar of 0.50 and 1.60 for predicting no change"}}, "known_limit": "Against 12 measured cases on GaN and SiC, ten of this method's conduction edges were within about 0.8 eV, as often high as low. MgO's was about 3 eV too low, and that of an oxide of Al and Ti 1.5 eV too high. So a change in the barrier for electrons between insulators was no better than predicting none.", "caveats": ["By our own rule, a cell is partly crystallised if its cations' strongest Bragg peak is over half a perfect crystal's. Glassy ones have 0.15 to 0.4 of it, and some lie between.", "The hybrid's gaps of these glasses can miss those of real films by about 2 eV either way. Silica's is 9.9 eV against a measured 8.9 (Afanas'ev and Stesmans, 2000), and MgO's barriers on GaN are 2.3 eV for holes and 0.1 for electrons, against a measured 1.2 and 2.8 (Supardan and colleagues, 2019)."], "quench_ps": 13.8, "partly_crystallised": false, "strongest_bragg_peak_of_the_cations": 0.382, "barriers_ev": {"electrons": -0.637, "holes": 1.104}, "r2scan_gap_at_one_k_point_ev": 1.75, "largest_force_left_ev_angstrom": 0.086, "structure_from_learned_potential": {"lattice_angstrom": [[9.228, 5.328, 0.0], [-9.228, 5.328, 0.0], [0.0, 0.0, 45.848]], "sites_fractional": [["Si", 0.9988, 0.5018, 0.5974], ["Si", 0.1631, 0.8339, 0.5976], ["Si", 0.9996, 0.0054, 0.5999], ["Si", 0.1646, 0.335, 0.5992], ["Si", 0.3308, 0.6661, 0.598], ["Si", 0.3319, 0.1681, 0.5972], ["Si", 0.4975, 0.5015, 0.5981], ["Si", 0.6631, 0.8349, 0.5984], ["Si", 0.4977, 0.0017, 0.598], ["Si", 0.6635, 0.3351, 0.5981], ["Si", 0.8299, 0.6656, 0.5984], ["Si", 0.831, 0.1661, 0.5986], ["C", 0.1654, 0.6685, 0.584], ["C", 0.3311, 0.0002, 0.5841], ["C", 0.1653, 0.1686, 0.5847], ["C", 0.3312, 0.4996, 0.5842], ["C", 0.4973, 0.8349, 0.5844], ["C", 0.4983, 0.3353, 0.5839], ["C", 0.6648, 0.6685, 0.5846], ["C", 0.8317, 0.0003, 0.5848], ["C", 0.6654, 0.1683, 0.5848], ["C", 0.8312, 0.5004, 0.5843], ["C", 0.9963, 0.8354, 0.5855], ["C", 0.9972, 0.333, 0.5845], ["Si", 0.1667, 0.6671, 0.5429], ["Si", 0.333, 0.9997, 0.5429], ["Si", 0.1662, 0.1671, 0.5433], ["Si", 0.3328, 0.4995, 0.5431], ["Si", 0.4995, 0.8336, 0.5431], ["Si", 0.4996, 0.3339, 0.5429], ["Si", 0.6664, 0.6672, 0.5432], ["Si", 0.8332, 1.0, 0.5433], ["Si", 0.6667, 0.1671, 0.5432], ["Si", 0.8329, 0.4999, 0.543], ["Si", 0.999, 0.8339, 0.5435], ["Si", 0.9994, 0.3329, 0.5432], ["C", 0.1667, 0.5, 0.5292], ["C", 0.3333, 0.8333, 0.5292], ["C", 0.1667, 1.0, 0.5292], ["C", 0.3333, 0.3333, 0.5292], ["C", 0.5, 0.6667, 0.5292], ["C", 0.5, 0.1667, 0.5292], ["C", 0.6667, 0.5, 0.5292], ["C", 0.8333, 0.8333, 0.5292], ["C", 0.6667, 1.0, 0.5292], ["C", 0.8333, 0.3333, 0.5292], ["C", 0.0, 0.6667, 0.5292], ["C", 0.0, 0.1667, 0.5292], ["Si", 0.1667, 0.5, 0.4879], ["Si", 0.3333, 0.8333, 0.4879], ["Si", 0.1667, 1.0, 0.4879], ["Si", 0.3333, 0.3333, 0.4879], ["Si", 0.5, 0.6667, 0.4879], ["Si", 0.5, 0.1667, 0.4879], ["Si", 0.6667, 0.5, 0.4879], ["Si", 0.8333, 0.8333, 0.4879], ["Si", 0.6667, 1.0, 0.4879], ["Si", 0.8333, 0.3333, 0.4879], ["Si", 0.0, 0.6667, 0.4879], ["Si", 0.0, 0.1667, 0.4879], ["C", 0.1667, 0.6667, 0.4741], ["C", 0.3333, 0.0, 0.4741], ["C", 0.1667, 0.1667, 0.4741], ["C", 0.3333, 0.5, 0.4741], ["C", 0.5, 0.8333, 0.4741], ["C", 0.5, 0.3333, 0.4741], ["C", 0.6667, 0.6667, 0.4741], ["C", 0.8333, 0.0, 0.4741], ["C", 0.6667, 0.1667, 0.4741], ["C", 0.8333, 0.5, 0.4741], ["C", 0.0, 0.8333, 0.4741], ["C", 0.0, 0.3333, 0.4741], ["Si", 0.1667, 0.6667, 0.433], ["Si", 0.3333, 0.0, 0.433], ["Si", 0.1667, 0.1667, 0.433], ["Si", 0.3333, 0.5, 0.433], ["Si", 0.5, 0.8333, 0.433], ["Si", 0.5, 0.3333, 0.433], ["Si", 0.6667, 0.6667, 0.433], ["Si", 0.8333, 0.0, 0.433], ["Si", 0.6667, 0.1667, 0.433], ["Si", 0.8333, 0.5, 0.433], ["Si", 0.0, 0.8333, 0.433], ["Si", 0.0, 0.3333, 0.433], ["C", 1.0, 0.5, 0.4194], ["C", 0.1667, 0.8333, 0.4194], ["C", 0.0, 0.0, 0.4194], ["C", 0.1667, 0.3333, 0.4194], ["C", 0.3333, 0.6667, 0.4194], ["C", 0.3333, 0.1667, 0.4194], ["C", 0.5, 0.5, 0.4194], ["C", 0.6667, 0.8333, 0.4194], ["C", 0.5, 1.0, 0.4194], ["C", 0.6667, 0.3333, 0.4194], ["C", 0.8333, 0.6667, 0.4194], ["C", 0.8333, 0.1667, 0.4194], ["Si", 1.0, 0.5, 0.378], ["Si", 0.1667, 0.8333, 0.378], ["Si", 0.0, 0.0, 0.378], ["Si", 0.1667, 0.3333, 0.378], ["Si", 0.3333, 0.6667, 0.378], ["Si", 0.3333, 0.1667, 0.378], ["Si", 0.5, 0.5, 0.378], ["Si", 0.6667, 0.8333, 0.378], ["Si", 0.5, 1.0, 0.378], ["Si", 0.6667, 0.3333, 0.378], ["Si", 0.8333, 0.6667, 0.378], ["Si", 0.8333, 0.1667, 0.378], ["C", 0.1667, 0.6667, 0.3643], ["C", 0.3333, 0.0, 0.3643], ["C", 0.1667, 0.1667, 0.3643], ["C", 0.3333, 0.5, 0.3643], ["C", 0.5, 0.8333, 0.3643], ["C", 0.5, 0.3333, 0.3643], ["C", 0.6667, 0.6667, 0.3643], ["C", 0.8333, 0.0, 0.3643], ["C", 0.6667, 0.1667, 0.3643], ["C", 0.8333, 0.5, 0.3643], ["C", 0.0, 0.8333, 0.3643], ["C", 0.0, 0.3333, 0.3643], ["H", 0.1667, 0.6667, 0.341], ["H", 0.3333, 0.0, 0.341], ["H", 0.1667, 0.1667, 0.341], ["H", 0.3333, 0.5, 0.341], ["H", 0.5, 0.8333, 0.341], ["H", 0.5, 0.3333, 0.341], ["H", 0.6667, 0.6667, 0.341], ["H", 0.8333, 0.0, 0.341], ["H", 0.6667, 0.1667, 0.341], ["H", 0.8333, 0.5, 0.341], ["H", 0.0, 0.8333, 0.341], ["H", 0.0, 0.3333, 0.341], ["Si", 0.9981, 0.5014, 0.0006], ["Si", 0.1641, 0.8354, 0.9989], ["Si", 0.0015, 0.0025, 0.0], ["Si", 0.1672, 0.3356, 0.0006], ["Si", 0.3317, 0.6721, 0.9994], ["Si", 0.3326, 0.1699, 0.9993], ["Si", 0.4993, 0.5032, 0.9988], ["Si", 0.6669, 0.8386, 0.9998], ["Si", 0.4997, 0.004, 0.9995], ["Si", 0.6646, 0.3341, 0.0001], ["Si", 0.8287, 0.667, 0.9982], ["Si", 0.8316, 0.1687, 0.9993], ["C", 0.1642, 0.6694, 0.0133], ["C", 0.3316, 0.0016, 0.013], ["C", 0.167, 0.1688, 0.014], ["C", 0.3337, 0.5046, 0.0131], ["C", 0.4996, 0.8373, 0.0134], ["C", 0.4992, 0.3362, 0.0132], ["C", 0.6644, 0.6696, 0.0128], ["C", 0.8348, 0.0034, 0.0133], ["C", 0.6654, 0.1685, 0.014], ["C", 0.831, 0.5015, 0.0134], ["C", 0.9975, 0.833, 0.0129], ["C", 0.9995, 0.3347, 0.0135], ["Si", 0.1662, 0.6674, 0.0547], ["Si", 0.333, 0.0003, 0.0545], ["Si", 0.1669, 0.1669, 0.0549], ["Si", 0.3338, 0.5011, 0.0545], ["Si", 0.5, 0.834, 0.0547], ["Si", 0.4998, 0.3338, 0.0546], ["Si", 0.6662, 0.667, 0.0544], ["Si", 0.8337, 0.0007, 0.0546], ["Si", 0.6664, 0.1668, 0.0549], ["Si", 0.8328, 0.5004, 0.0547], ["Si", 0.9994, 0.8329, 0.0544], ["Si", 0.9997, 0.3333, 0.0548], ["C", 0.1667, 0.5, 0.0685], ["C", 0.3333, 0.8333, 0.0685], ["C", 0.1667, 1.0, 0.0685], ["C", 0.3333, 0.3333, 0.0685], ["C", 0.5, 0.6667, 0.0685], ["C", 0.5, 0.1667, 0.0685], ["C", 0.6667, 0.5, 0.0685], ["C", 0.8333, 0.8333, 0.0685], ["C", 0.6667, 1.0, 0.0685], ["C", 0.8333, 0.3333, 0.0685], ["C", 0.0, 0.6667, 0.0685], ["C", 0.0, 0.1667, 0.0685], ["Si", 0.1667, 0.5, 0.1098], ["Si", 0.3333, 0.8333, 0.1098], ["Si", 0.1667, 1.0, 0.1098], ["Si", 0.3333, 0.3333, 0.1098], ["Si", 0.5, 0.6667, 0.1098], ["Si", 0.5, 0.1667, 0.1098], ["Si", 0.6667, 0.5, 0.1098], ["Si", 0.8333, 0.8333, 0.1098], ["Si", 0.6667, 1.0, 0.1098], ["Si", 0.8333, 0.3333, 0.1098], ["Si", 0.0, 0.6667, 0.1098], ["Si", 0.0, 0.1667, 0.1098], ["C", 0.1667, 0.6667, 0.1236], ["C", 0.3333, 0.0, 0.1236], ["C", 0.1667, 0.1667, 0.1236], ["C", 0.3333, 0.5, 0.1236], ["C", 0.5, 0.8333, 0.1236], ["C", 0.5, 0.3333, 0.1236], ["C", 0.6667, 0.6667, 0.1236], ["C", 0.8333, 0.0, 0.1236], ["C", 0.6667, 0.1667, 0.1236], ["C", 0.8333, 0.5, 0.1236], ["C", 0.0, 0.8333, 0.1236], ["C", 0.0, 0.3333, 0.1236], ["Si", 0.1667, 0.6667, 0.1648], ["Si", 0.3333, 0.0, 0.1648], ["Si", 0.1667, 0.1667, 0.1648], ["Si", 0.3333, 0.5, 0.1648], ["Si", 0.5, 0.8333, 0.1648], ["Si", 0.5, 0.3333, 0.1648], ["Si", 0.6667, 0.6667, 0.1648], ["Si", 0.8333, 0.0, 0.1648], ["Si", 0.6667, 0.1667, 0.1648], ["Si", 0.8333, 0.5, 0.1648], ["Si", 0.0, 0.8333, 0.1648], ["Si", 0.0, 0.3333, 0.1648], ["C", 1.0, 0.5, 0.1784], ["C", 0.1667, 0.8333, 0.1784], ["C", 0.0, 0.0, 0.1784], ["C", 0.1667, 0.3333, 0.1784], ["C", 0.3333, 0.6667, 0.1784], ["C", 0.3333, 0.1667, 0.1784], ["C", 0.5, 0.5, 0.1784], ["C", 0.6667, 0.8333, 0.1784], ["C", 0.5, 1.0, 0.1784], ["C", 0.6667, 0.3333, 0.1784], ["C", 0.8333, 0.6667, 0.1784], ["C", 0.8333, 0.1667, 0.1784], ["Si", 1.0, 0.5, 0.2197], ["Si", 0.1667, 0.8333, 0.2197], ["Si", 0.0, 0.0, 0.2197], ["Si", 0.1667, 0.3333, 0.2197], ["Si", 0.3333, 0.6667, 0.2197], ["Si", 0.3333, 0.1667, 0.2197], ["Si", 0.5, 0.5, 0.2197], ["Si", 0.6667, 0.8333, 0.2197], ["Si", 0.5, 1.0, 0.2197], ["Si", 0.6667, 0.3333, 0.2197], ["Si", 0.8333, 0.6667, 0.2197], ["Si", 0.8333, 0.1667, 0.2197], ["C", 0.1667, 0.6667, 0.2334], ["C", 0.3333, 0.0, 0.2334], ["C", 0.1667, 0.1667, 0.2334], ["C", 0.3333, 0.5, 0.2334], ["C", 0.5, 0.8333, 0.2334], ["C", 0.5, 0.3333, 0.2334], ["C", 0.6667, 0.6667, 0.2334], ["C", 0.8333, 0.0, 0.2334], ["C", 0.6667, 0.1667, 0.2334], ["C", 0.8333, 0.5, 0.2334], ["C", 0.0, 0.8333, 0.2334], ["C", 0.0, 0.3333, 0.2334], ["H", 0.1667, 0.6667, 0.2568], ["H", 0.3333, 0.0, 0.2568], ["H", 0.1667, 0.1667, 0.2568], ["H", 0.3333, 0.5, 0.2568], ["H", 0.5, 0.8333, 0.2568], ["H", 0.5, 0.3333, 0.2568], ["H", 0.6667, 0.6667, 0.2568], ["H", 0.8333, 0.0, 0.2568], ["H", 0.6667, 0.1667, 0.2568], ["H", 0.8333, 0.5, 0.2568], ["H", 0.0, 0.8333, 0.2568], ["H", 0.0, 0.3333, 0.2568], ["N", 0.3346, 0.1731, 0.9614], ["O", 0.0455, 0.9363, 0.9032], ["Nb", 0.1362, 0.8249, 0.6746], ["O", 0.4518, 0.0212, 0.8169], ["Nb", 0.2908, 0.0645, 0.8082], ["O", 0.541, 0.2722, 0.8579], ["O", 0.6626, 0.3275, 0.9639], ["O", 0.5043, 0.0147, 0.6343], ["N", 0.826, 0.0169, 0.6858], ["N", 0.3321, 0.0031, 0.9177], ["O", 0.6724, 0.8601, 0.9643], ["Nb", 0.9787, 0.6753, 0.7959], ["N", 0.7866, 0.4904, 0.6948], ["N", 0.8205, 0.3524, 0.8569], ["Nb", 0.4811, 0.3528, 0.7649], ["O", 0.6268, 0.6218, 0.682], ["O", 0.8169, 0.6441, 0.6343], ["O", 0.6601, 0.1621, 0.9177], ["O", 0.6506, 0.3392, 0.6339], ["Nb", 0.4663, 0.385, 0.8418], ["O", 0.0211, 0.0031, 0.9645], ["N", 0.3282, 0.6465, 0.6351], ["Nb", 0.6708, 0.0023, 0.6645], ["N", 0.4989, 0.849, 0.9132], ["O", 0.7825, 0.4504, 0.9135], ["O", 0.1452, 0.6638, 0.6844], ["Nb", 0.6804, 0.504, 0.6616], ["O", 0.5709, 0.8132, 0.8004], ["N", 0.3052, 0.9934, 0.6864], ["Nb", 0.8525, 0.2022, 0.8757], ["O", 0.0092, 0.0209, 0.7513], ["Nb", 0.8202, 0.5442, 0.8671], ["Nb", 0.6756, 0.2583, 0.826], ["Nb", 0.1475, 0.2203, 0.744], ["O", 0.2629, 0.163, 0.776], ["O", 0.9855, 0.489, 0.9648], ["O", 0.1669, 0.8453, 0.9623], ["Nb", 0.9101, 0.3478, 0.7762], ["O", 0.4946, 0.4963, 0.9626], ["Nb", 0.4881, 0.1727, 0.933], ["O", 0.4875, 0.5005, 0.8021], ["Nb", 0.5252, 0.8942, 0.832], ["O", 0.6486, 0.5012, 0.7483], ["N", 0.2446, 0.137, 0.8417], ["Nb", 0.4722, 0.6527, 0.663], ["O", 0.3236, 0.6884, 0.9645], ["O", 0.7732, 0.4226, 0.8015], ["O", 0.3403, 0.1618, 0.6327], ["Nb", 0.6419, 0.684, 0.816], ["O", 0.0106, 0.5103, 0.6329], ["O", 0.9623, 0.6576, 0.8419], ["O", 0.1962, 0.1913, 0.9111], ["O", 0.1442, 0.8681, 0.8012], ["Nb", 0.7648, 0.82, 0.8836], ["Nb", 0.6919, 0.5644, 0.9297], ["O", 0.5075, 0.5115, 0.6342], ["O", 0.1816, 0.3372, 0.965], ["Nb", 0.9291, 0.9545, 0.7133], ["N", 0.9741, 0.8138, 0.6977], ["N", 0.6292, 0.143, 0.6865], ["O", 0.5245, 0.8317, 0.6824], ["Nb", 0.8499, 0.3453, 0.9392], ["O", 0.5013, 0.011, 0.9634], ["O", 0.0434, 0.538, 0.7933], ["Nb", 0.1452, 0.5006, 0.6601], ["N", 0.8185, 0.1704, 0.962], ["O", 0.3506, 0.3817, 0.7437], ["O", 0.8235, 0.1486, 0.6348], ["Nb", 0.0901, 0.0895, 0.8699], ["O", 0.0024, 0.3371, 0.6814], ["N", 0.9505, 0.6686, 0.7549], ["N", 0.6195, 0.7825, 0.854], ["O", 0.8159, 0.7276, 0.8006], ["Nb", 0.018, 0.179, 0.6645], ["O", 0.953, 0.3259, 0.9088], ["O", 0.5082, 0.2203, 0.742], ["O", 0.9271, 0.9241, 0.8552], ["Nb", 0.4475, 0.1317, 0.6628], ["O", 0.783, 0.19, 0.7997], ["Nb", 0.6848, 0.994, 0.9349], ["O", 0.6469, 0.8362, 0.6342], ["O", 0.5993, 0.6729, 0.9092], ["O", 0.1537, 0.8349, 0.6333], ["N", 0.2359, 0.6703, 0.9023], ["O", 0.5149, 0.3125, 0.6838], ["Nb", 0.8205, 0.6466, 0.7263], ["O", 0.6715, 0.0717, 0.8511], ["O", 0.366, 0.7547, 0.8511], ["N", 0.148, 0.3357, 0.6366], ["Nb", 0.1556, 0.0, 0.9362], ["O", 0.3248, 0.4977, 0.9147], ["N", 0.1022, 0.1604, 0.7017], ["Nb", 0.3181, 0.355, 0.936], ["O", 0.7676, 0.7911, 0.7325], ["O", 0.491, 0.267, 0.8045], ["Nb", 0.316, 0.8036, 0.9314], ["N", 0.8262, 0.6809, 0.8962], ["O", 0.4969, 0.3484, 0.9183], ["Nb", 0.4089, 0.6699, 0.8878], ["O", 0.0073, 0.0295, 0.6355], ["N", 0.8051, 0.0048, 0.9029], ["O", 0.3147, 0.5314, 0.6851], ["N", 0.0485, 0.3035, 0.7604], ["O", 0.8037, 0.3223, 0.7415], ["N", 0.6623, 0.5508, 0.8461], ["Nb", 0.6621, 0.2934, 0.7126], ["N", 0.805, 0.655, 0.9612], ["O", 0.3882, 0.4794, 0.8621], ["N", 0.0179, 0.214, 0.8604]]}, "structure_after_r2scan": {"lattice_angstrom": [[9.228, 5.328, 0.0], [-9.228, 5.328, 0.0], [0.0, 0.0, 45.848]], "sites_fractional": [["Si", 0.0011, 0.5008, 0.5973], ["Si", 0.1646, 0.8328, 0.5976], ["Si", 0.0014, 0.0038, 0.5993], ["Si", 0.1667, 0.3337, 0.5987], ["Si", 0.3324, 0.6649, 0.5978], ["Si", 0.3345, 0.1674, 0.5972], ["Si", 0.4995, 0.5007, 0.598], ["Si", 0.6651, 0.834, 0.5981], ["Si", 0.5002, 0.0012, 0.5979], ["Si", 0.6655, 0.3348, 0.5979], ["Si", 0.8319, 0.6649, 0.5981], ["Si", 0.8332, 0.1648, 0.5985], ["C", 0.167, 0.6679, 0.584], ["C", 0.3329, 0.9992, 0.5843], ["C", 0.1676, 0.1675, 0.5846], ["C", 0.333, 0.4988, 0.5841], ["C", 0.499, 0.8342, 0.5844], ["C", 0.5, 0.3347, 0.5839], ["C", 0.6667, 0.6677, 0.5846], ["C", 0.8333, 0.9994, 0.5846], ["C", 0.6675, 0.168, 0.5849], ["C", 0.8335, 0.4999, 0.5843], ["C", 0.9981, 0.8343, 0.5853], ["C", 0.9988, 0.3321, 0.5845], ["Si", 0.167, 0.667, 0.5429], ["Si", 0.3333, 0.9995, 0.5429], ["Si", 0.1668, 0.167, 0.5432], ["Si", 0.3331, 0.4993, 0.543], ["Si", 0.4995, 0.8334, 0.5431], ["Si", 0.4998, 0.3338, 0.5429], ["Si", 0.6667, 0.667, 0.5431], ["Si", 0.8334, 0.9997, 0.5432], ["Si", 0.6671, 0.1671, 0.5432], ["Si", 0.8332, 0.4997, 0.543], ["Si", 0.9992, 0.8336, 0.5434], ["Si", 0.9996, 0.3327, 0.5432], ["C", 0.1667, 0.5, 0.5292], ["C", 0.3333, 0.8333, 0.5292], ["C", 0.1667, 1.0, 0.5292], ["C", 0.3333, 0.3333, 0.5292], ["C", 0.5, 0.6667, 0.5292], ["C", 0.5, 0.1667, 0.5292], ["C", 0.6667, 0.5, 0.5292], ["C", 0.8333, 0.8333, 0.5292], ["C", 0.6667, 1.0, 0.5292], ["C", 0.8333, 0.3333, 0.5292], ["C", 0.0, 0.6667, 0.5292], ["C", 0.0, 0.1667, 0.5292], ["Si", 0.1667, 0.5, 0.4879], ["Si", 0.3333, 0.8333, 0.4879], ["Si", 0.1667, 1.0, 0.4879], ["Si", 0.3333, 0.3333, 0.4879], ["Si", 0.5, 0.6667, 0.4879], ["Si", 0.5, 0.1667, 0.4879], ["Si", 0.6667, 0.5, 0.4879], ["Si", 0.8333, 0.8333, 0.4879], ["Si", 0.6667, 1.0, 0.4879], ["Si", 0.8333, 0.3333, 0.4879], ["Si", 0.0, 0.6667, 0.4879], ["Si", 0.0, 0.1667, 0.4879], ["C", 0.1667, 0.6667, 0.4741], ["C", 0.3333, 0.0, 0.4741], ["C", 0.1667, 0.1667, 0.4741], ["C", 0.3333, 0.5, 0.4741], ["C", 0.5, 0.8333, 0.4741], ["C", 0.5, 0.3333, 0.4741], ["C", 0.6667, 0.6667, 0.4741], ["C", 0.8333, 0.0, 0.4741], ["C", 0.6667, 0.1667, 0.4741], ["C", 0.8333, 0.5, 0.4741], ["C", 0.0, 0.8333, 0.4741], ["C", 0.0, 0.3333, 0.4741], ["Si", 0.1667, 0.6667, 0.433], ["Si", 0.3333, 0.0, 0.433], ["Si", 0.1667, 0.1667, 0.433], ["Si", 0.3333, 0.5, 0.433], ["Si", 0.5, 0.8333, 0.433], ["Si", 0.5, 0.3333, 0.433], ["Si", 0.6667, 0.6667, 0.433], ["Si", 0.8333, 0.0, 0.433], ["Si", 0.6667, 0.1667, 0.433], ["Si", 0.8333, 0.5, 0.433], ["Si", 0.0, 0.8333, 0.433], ["Si", 0.0, 0.3333, 0.433], ["C", 1.0, 0.5, 0.4194], ["C", 0.1667, 0.8333, 0.4194], ["C", 0.0, 0.0, 0.4194], ["C", 0.1667, 0.3333, 0.4194], ["C", 0.3333, 0.6667, 0.4194], ["C", 0.3333, 0.1667, 0.4194], ["C", 0.5, 0.5, 0.4194], ["C", 0.6667, 0.8333, 0.4194], ["C", 0.5, 1.0, 0.4194], ["C", 0.6667, 0.3333, 0.4194], ["C", 0.8333, 0.6667, 0.4194], ["C", 0.8333, 0.1667, 0.4194], ["Si", 1.0, 0.5, 0.378], ["Si", 0.1667, 0.8333, 0.378], ["Si", 0.0, 0.0, 0.378], ["Si", 0.1667, 0.3333, 0.378], ["Si", 0.3333, 0.6667, 0.378], ["Si", 0.3333, 0.1667, 0.378], ["Si", 0.5, 0.5, 0.378], ["Si", 0.6667, 0.8333, 0.378], ["Si", 0.5, 1.0, 0.378], ["Si", 0.6667, 0.3333, 0.378], ["Si", 0.8333, 0.6667, 0.378], ["Si", 0.8333, 0.1667, 0.378], ["C", 0.1667, 0.6667, 0.3643], ["C", 0.3333, 0.0, 0.3643], ["C", 0.1667, 0.1667, 0.3643], ["C", 0.3333, 0.5, 0.3643], ["C", 0.5, 0.8333, 0.3643], ["C", 0.5, 0.3333, 0.3643], ["C", 0.6667, 0.6667, 0.3643], ["C", 0.8333, 0.0, 0.3643], ["C", 0.6667, 0.1667, 0.3643], ["C", 0.8333, 0.5, 0.3643], ["C", 0.0, 0.8333, 0.3643], ["C", 0.0, 0.3333, 0.3643], ["H", 0.1667, 0.6667, 0.341], ["H", 0.3333, 0.0, 0.341], ["H", 0.1667, 0.1667, 0.341], ["H", 0.3333, 0.5, 0.341], ["H", 0.5, 0.8333, 0.341], ["H", 0.5, 0.3333, 0.341], ["H", 0.6667, 0.6667, 0.341], ["H", 0.8333, 0.0, 0.341], ["H", 0.6667, 0.1667, 0.341], ["H", 0.8333, 0.5, 0.341], ["H", 0.0, 0.8333, 0.341], ["H", 0.0, 0.3333, 0.341], ["Si", 0.9987, 0.4977, 0.0006], ["Si", 0.1655, 0.8322, 0.9994], ["Si", 0.0024, 0.9996, 0.0005], ["Si", 0.1687, 0.333, 0.0004], ["Si", 0.3328, 0.6686, 0.9997], ["Si", 0.3334, 0.166, 0.9996], ["Si", 0.5005, 0.4999, 0.9989], ["Si", 0.6677, 0.8351, 0.9999], ["Si", 0.4998, 0.0001, 0.9999], ["Si", 0.6666, 0.3311, 0.0], ["Si", 0.8297, 0.6634, 0.9979], ["Si", 0.8326, 0.1646, 0.9995], ["C", 0.1649, 0.666, 0.0132], ["C", 0.3323, 0.9986, 0.0133], ["C", 0.1677, 0.1665, 0.014], ["C", 0.3347, 0.5018, 0.013], ["C", 0.5005, 0.8341, 0.0134], ["C", 0.5006, 0.3334, 0.0131], ["C", 0.6657, 0.6668, 0.0126], ["C", 0.8354, 0.9999, 0.0134], ["C", 0.6662, 0.1654, 0.0138], ["C", 0.8324, 0.499, 0.0132], ["C", 0.9981, 0.83, 0.0128], ["C", 0.0008, 0.3318, 0.0133], ["Si", 0.1661, 0.6667, 0.0547], ["Si", 0.3331, 0.9997, 0.0547], ["Si", 0.167, 0.1666, 0.055], ["Si", 0.3339, 0.5006, 0.0546], ["Si", 0.5001, 0.8335, 0.0547], ["Si", 0.5, 0.3332, 0.0546], ["Si", 0.6664, 0.6665, 0.0544], ["Si", 0.8338, 0.0001, 0.0547], ["Si", 0.6665, 0.1663, 0.0548], ["Si", 0.833, 0.5, 0.0546], ["Si", 0.9993, 0.8321, 0.0544], ["Si", 1.0, 0.3327, 0.0547], ["C", 0.1667, 0.5, 0.0685], ["C", 0.3333, 0.8333, 0.0685], ["C", 0.1667, 1.0, 0.0685], ["C", 0.3333, 0.3333, 0.0685], ["C", 0.5, 0.6667, 0.0685], ["C", 0.5, 0.1667, 0.0685], ["C", 0.6667, 0.5, 0.0685], ["C", 0.8333, 0.8333, 0.0685], ["C", 0.6667, 1.0, 0.0685], ["C", 0.8333, 0.3333, 0.0685], ["C", 0.0, 0.6667, 0.0685], ["C", 0.0, 0.1667, 0.0685], ["Si", 0.1667, 0.5, 0.1098], ["Si", 0.3333, 0.8333, 0.1098], ["Si", 0.1667, 1.0, 0.1098], ["Si", 0.3333, 0.3333, 0.1098], ["Si", 0.5, 0.6667, 0.1098], ["Si", 0.5, 0.1667, 0.1098], ["Si", 0.6667, 0.5, 0.1098], ["Si", 0.8333, 0.8333, 0.1098], ["Si", 0.6667, 1.0, 0.1098], ["Si", 0.8333, 0.3333, 0.1098], ["Si", 0.0, 0.6667, 0.1098], ["Si", 0.0, 0.1667, 0.1098], ["C", 0.1667, 0.6667, 0.1236], ["C", 0.3333, 0.0, 0.1236], ["C", 0.1667, 0.1667, 0.1236], ["C", 0.3333, 0.5, 0.1236], ["C", 0.5, 0.8333, 0.1236], ["C", 0.5, 0.3333, 0.1236], ["C", 0.6667, 0.6667, 0.1236], ["C", 0.8333, 0.0, 0.1236], ["C", 0.6667, 0.1667, 0.1236], ["C", 0.8333, 0.5, 0.1236], ["C", 0.0, 0.8333, 0.1236], ["C", 0.0, 0.3333, 0.1236], ["Si", 0.1667, 0.6667, 0.1648], ["Si", 0.3333, 0.0, 0.1648], ["Si", 0.1667, 0.1667, 0.1648], ["Si", 0.3333, 0.5, 0.1648], ["Si", 0.5, 0.8333, 0.1648], ["Si", 0.5, 0.3333, 0.1648], ["Si", 0.6667, 0.6667, 0.1648], ["Si", 0.8333, 0.0, 0.1648], ["Si", 0.6667, 0.1667, 0.1648], ["Si", 0.8333, 0.5, 0.1648], ["Si", 0.0, 0.8333, 0.1648], ["Si", 0.0, 0.3333, 0.1648], ["C", 1.0, 0.5, 0.1784], ["C", 0.1667, 0.8333, 0.1784], ["C", 0.0, 0.0, 0.1784], ["C", 0.1667, 0.3333, 0.1784], ["C", 0.3333, 0.6667, 0.1784], ["C", 0.3333, 0.1667, 0.1784], ["C", 0.5, 0.5, 0.1784], ["C", 0.6667, 0.8333, 0.1784], ["C", 0.5, 1.0, 0.1784], ["C", 0.6667, 0.3333, 0.1784], ["C", 0.8333, 0.6667, 0.1784], ["C", 0.8333, 0.1667, 0.1784], ["Si", 1.0, 0.5, 0.2197], ["Si", 0.1667, 0.8333, 0.2197], ["Si", 0.0, 0.0, 0.2197], ["Si", 0.1667, 0.3333, 0.2197], ["Si", 0.3333, 0.6667, 0.2197], ["Si", 0.3333, 0.1667, 0.2197], ["Si", 0.5, 0.5, 0.2197], ["Si", 0.6667, 0.8333, 0.2197], ["Si", 0.5, 1.0, 0.2197], ["Si", 0.6667, 0.3333, 0.2197], ["Si", 0.8333, 0.6667, 0.2197], ["Si", 0.8333, 0.1667, 0.2197], ["C", 0.1667, 0.6667, 0.2334], ["C", 0.3333, 0.0, 0.2334], ["C", 0.1667, 0.1667, 0.2334], ["C", 0.3333, 0.5, 0.2334], ["C", 0.5, 0.8333, 0.2334], ["C", 0.5, 0.3333, 0.2334], ["C", 0.6667, 0.6667, 0.2334], ["C", 0.8333, 0.0, 0.2334], ["C", 0.6667, 0.1667, 0.2334], ["C", 0.8333, 0.5, 0.2334], ["C", 0.0, 0.8333, 0.2334], ["C", 0.0, 0.3333, 0.2334], ["H", 0.1667, 0.6667, 0.2568], ["H", 0.3333, 0.0, 0.2568], ["H", 0.1667, 0.1667, 0.2568], ["H", 0.3333, 0.5, 0.2568], ["H", 0.5, 0.8333, 0.2568], ["H", 0.5, 0.3333, 0.2568], ["H", 0.6667, 0.6667, 0.2568], ["H", 0.8333, 0.0, 0.2568], ["H", 0.6667, 0.1667, 0.2568], ["H", 0.8333, 0.5, 0.2568], ["H", 0.0, 0.8333, 0.2568], ["H", 0.0, 0.3333, 0.2568], ["N", 0.3346, 0.1653, 0.9616], ["O", 0.0364, 0.9291, 0.9052], ["Nb", 0.1485, 0.8259, 0.6746], ["O", 0.493, 0.0329, 0.8182], ["Nb", 0.3249, 0.065, 0.8095], ["O", 0.6089, 0.3187, 0.8577], ["O", 0.6683, 0.3232, 0.9637], ["O", 0.5101, 0.0146, 0.6343], ["N", 0.834, 0.0088, 0.6852], ["N", 0.3337, 0.9951, 0.9174], ["O", 0.6768, 0.8532, 0.9641], ["Nb", 0.0128, 0.6747, 0.7976], ["N", 0.8033, 0.4953, 0.6939], ["N", 0.856, 0.3464, 0.855], ["Nb", 0.5029, 0.3444, 0.765], ["O", 0.635, 0.6253, 0.6812], ["O", 0.8207, 0.6445, 0.6341], ["O", 0.6609, 0.1498, 0.9188], ["O", 0.6544, 0.3395, 0.6339], ["Nb", 0.4924, 0.3984, 0.84], ["O", 0.0223, 0.9988, 0.9648], ["N", 0.3308, 0.6454, 0.635], ["Nb", 0.6784, 0.9997, 0.6645], ["N", 0.5042, 0.8407, 0.9145], ["O", 0.7879, 0.4343, 0.9125], ["O", 0.1544, 0.6623, 0.6843], ["Nb", 0.6887, 0.5065, 0.6618], ["O", 0.5924, 0.8119, 0.7982], ["N", 0.3186, 0.9943, 0.6852], ["Nb", 0.8829, 0.1994, 0.8746], ["O", 0.029, 0.0223, 0.7512], ["Nb", 0.8168, 0.517, 0.866], ["Nb", 0.7048, 0.2504, 0.824], ["Nb", 0.1672, 0.2172, 0.7422], ["O", 0.29, 0.1576, 0.7773], ["O", 0.9864, 0.4818, 0.9646], ["O", 0.17, 0.84, 0.9626], ["Nb", 0.9382, 0.3542, 0.7738], ["O", 0.497, 0.4901, 0.9626], ["Nb", 0.4906, 0.1606, 0.9338], ["O", 0.5159, 0.5016, 0.8007], ["Nb", 0.5603, 0.8894, 0.8319], ["O", 0.6689, 0.4922, 0.747], ["N", 0.2885, 0.145, 0.8433], ["Nb", 0.4752, 0.6508, 0.6624], ["O", 0.3264, 0.6816, 0.9645], ["O", 0.7964, 0.4184, 0.8008], ["O", 0.3468, 0.1625, 0.6328], ["Nb", 0.6757, 0.6923, 0.8134], ["O", 0.0154, 0.5065, 0.6329], ["O", 0.9638, 0.6359, 0.8408], ["O", 0.21, 0.181, 0.9114], ["O", 0.1805, 0.8645, 0.8033], ["Nb", 0.7992, 0.8158, 0.8833], ["Nb", 0.6996, 0.5549, 0.9291], ["O", 0.5092, 0.5098, 0.6341], ["O", 0.1868, 0.3342, 0.9647], ["Nb", 0.9356, 0.9501, 0.7138], ["N", 0.9888, 0.8165, 0.698], ["N", 0.6455, 0.148, 0.685], ["O", 0.5272, 0.8307, 0.6818], ["Nb", 0.8544, 0.3355, 0.9393], ["O", 0.4982, 0.0029, 0.9636], ["O", 0.0725, 0.5358, 0.7942], ["Nb", 0.1478, 0.4993, 0.6607], ["N", 0.822, 0.1618, 0.962], ["O", 0.3722, 0.3718, 0.7435], ["O", 0.8291, 0.1466, 0.6347], ["Nb", 0.1202, 0.0868, 0.87], ["O", 0.0061, 0.3328, 0.6808], ["N", 0.9723, 0.6598, 0.7562], ["N", 0.667, 0.8028, 0.8511], ["O", 0.8507, 0.7358, 0.7997], ["Nb", 0.0247, 0.1763, 0.6632], ["O", 0.9608, 0.3124, 0.9097], ["O", 0.5286, 0.2123, 0.7423], ["O", 0.9645, 0.9194, 0.8544], ["Nb", 0.4604, 0.1368, 0.662], ["O", 0.8129, 0.1915, 0.7967], ["Nb", 0.6956, 0.9871, 0.9344], ["O", 0.6511, 0.8347, 0.634], ["O", 0.625, 0.6773, 0.908], ["O", 0.1548, 0.8316, 0.6334], ["N", 0.244, 0.6609, 0.903], ["O", 0.5291, 0.3151, 0.6844], ["Nb", 0.8454, 0.6451, 0.7273], ["O", 0.7068, 0.0755, 0.8491], ["O", 0.3944, 0.7576, 0.8519], ["N", 0.1532, 0.3318, 0.6363], ["Nb", 0.1553, 0.9931, 0.9375], ["O", 0.3404, 0.4865, 0.9125], ["N", 0.1118, 0.1584, 0.7011], ["Nb", 0.3263, 0.3486, 0.9368], ["O", 0.7873, 0.7858, 0.7345], ["O", 0.5205, 0.2674, 0.8052], ["Nb", 0.3238, 0.7993, 0.9322], ["N", 0.8429, 0.6636, 0.8955], ["O", 0.5055, 0.3401, 0.9188], ["Nb", 0.4135, 0.6666, 0.8884], ["O", 0.0101, 0.0261, 0.635], ["N", 0.8133, 0.9955, 0.9026], ["O", 0.3195, 0.5247, 0.6845], ["N", 0.0726, 0.309, 0.7576], ["O", 0.8263, 0.3248, 0.7396], ["N", 0.6845, 0.5691, 0.8452], ["Nb", 0.6802, 0.2965, 0.7118], ["N", 0.8092, 0.6483, 0.9605], ["O", 0.4099, 0.4886, 0.8592], ["N", 0.0511, 0.2106, 0.8603]]}, "definitions": "The barrier for holes is the channel's valence edge less the insulator's, and that for electrons is the insulator's conduction edge less the channel's. By our own rule, the glass's valence edge passes over one filled level for every 20 anions, which in oxides usually puts it 0.2 to 0.7 eV under the highest, and with nitrogen can put it further. Its conduction edge passes over up to as many empty levels that are spread over fewer than ten atoms.", "run_times": ["r²SCAN and HSE06 on the channel's crystal (8 atoms): 8 s on 16 vCPUs (Intel Xeon).", "melt, quench and vibrations of the glass with PET-MAD, 6 runs (102 atoms): 967 to 1,585 s each on 4 vCPUs (AMD EPYC, Intel Xeon).", "r²SCAN relaxation of the glass in the DFT code, 6 runs (102 atoms): 136 to 446 s each on 16 vCPUs (AMD EPYC).", "levels of the glass in the DFT code, once with HSE06 and twice with dielectric-dependent PBE0, 6 runs (102 atoms): 248 to 392 s each on 16 vCPUs (AMD EPYC).", "melt and quench of the insulator on the channel with PET-MAD, 10 runs (277 atoms): 1,302 to 1,869 s each on 16 vCPUs (AMD EPYC).", "r²SCAN relaxation of the stack in the DFT code, 10 runs (373 atoms): 352 to 1,340 s each on 16 vCPUs (AMD EPYC, Intel Xeon)."]}